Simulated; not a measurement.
{"formula": "Sr2YAgSe4", "space_group": "P2/m", "property": "orbital make-up of the electronic states", "method": {"name": "r²SCAN+rVV10, with Löwdin's projections of the states", "program": "our DFT code", "known_error": "In our tests on 61 crystals, our DFT code and VASP agreed within 0.05 eV on a centre and 1 point on a share nine times in ten, but another choice of orbitals often changes a share by 10 to 60% of itself, and typically moves a centre by 0.1 eV, or by 0.3 for an early metal's d and 0.7 for a metal's p."}, "notes": ["Our DFT code projects the states on free atoms' orbitals, made orthogonal by Löwdin's method, and our own script averages over energy, so counts and shares are approximate.", "A shell's centre is the mean energy of the middle 80% of its filled states, over all its element's atoms, and its marks are the means around their 10% and 90% points. Its count includes its share of the bonds, so a formally empty shell has one too.", "Energies are from the valence-band top, and states are counted down to −12 eV, or −17 for Y 4d and Se 4p. A shell may have gaps between its marks, so its centre is a mean and needn't be a level. Weight in a distant band can pull a mark far out, and the centre too.", "The shares of the highest filled and the lowest empty state are means over any states that are degenerate with them. Those within 0.3 eV can differ, since a flatter band nearby can outweigh that state.", "The rest of the states lies in shells that aren't named, such as most elements' outer s, or in no orbital, as between the atoms. Most metals' empty p shells aren't projected on, so their neighbours' counts and shares take in part of that weight.", "The empty d shell of Sr is projected on for the shares, and not for the counts.", "The d shells of Sr and Y are wide enough to take in part of the neighbours' states, so their weight in the filled states can be too high.", "These states are calculated without spin–orbit coupling, which would split Se 4p.", "The remaining notes are on the crystal's structure and ground state.", "r²SCAN+rVV10 puts Cu's and Ag's filled d levels too high, so such a compound's gap is typically 0.6 to 1.1 eV too narrow, and can close."], "structure": {"cell": {"a": 7.297, "b": 4.254, "c": 7.368, "beta": 109.83}, "sites": [["Ag", "1a", 0, 0, 0], ["Sr", "1e", 0.5, 0.5, 0], ["Sr", "1g", 0.5, 0, 0.5], ["Y", "1f", 0, 0.5, 0.5], ["Se", "2m", 0.2319, 0, 0.7361], ["Se", "2n", 0.2276, 0.5, 0.249]], "relaxed_in": "r²SCAN+rVV10", "starting_structure": "a calculated one from the Alexandria database"}, "values": {"filled_shells": {"Ag 4d": {"electrons_per_atom": 9.9, "centre_eV": -2.91, "lower_mark_eV": -3.6, "upper_mark_eV": -1.3}, "Y 4d": {"electrons_per_atom": 1.7, "centre_eV": null, "lower_mark_eV": null, "upper_mark_eV": -1.7}, "Se 4p": {"electrons_per_atom": 5.1, "centre_eV": -2.43, "lower_mark_eV": -3.8, "upper_mark_eV": -0.8}}, "shares_within_0.3_eV_of_the_valence_band_top_percent": {"Se 4p": 70, "Ag 4d": 21, "Sr 4d": 4, "Y 4d": 3, "the rest": 2}, "shares_within_0.3_eV_of_the_conduction_band_bottom_percent": {"Y 4d": 58, "Sr 4d": 34, "Se 4p": 3, "the rest": 4}, "shares_of_the_highest_filled_state_percent": {"Se 4p": 76, "Ag 4d": 20, "Sr 4d": 3, "the rest": 2}, "shares_of_the_lowest_empty_state_percent": {"Y 4d": 56, "Sr 4d": 38, "Se 4p": 1, "Ag 4d": 1, "the rest": 3}}, "ground_state": {"method": "r²SCAN+rVV10", "program": "our DFT code", "energy_above_hull_meV_per_atom": 77, "magnetic_order": "none"}, "notes_on_the_results": {"notes": ["Part of Y 4d lies far down, among the s bands, which pull its lower mark down to −11.3 eV, and can pull its centre too, which comes out at −3.58 eV, so neither is given as a value."]}, "run_times": {"this_property": ["Our DFT code, r²SCAN+rVV10 single point with density of states, 2 runs (8 atoms, 96 k-points, 832-point k-mesh for the density of states): 23 to 26 s each on 16 vCPUs (AMD EPYC).", "Of these, the runs added for the analysis of the shells (methods run: r²SCAN+rVV10) used 6.1 vCPU-minutes.", "Of these, the runs added for the analysis of the band edges (methods run: r²SCAN+rVV10) used 6.9 vCPU-minutes.", "A calculation may also rest on runs that weren't added for it."]}}